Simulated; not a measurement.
{"formula": "Ba3O", "space_group": "Cmme", "property": "surface energy and work function", "of": {"face": "(0 1 0)", "terminations": ["Ba, with O at 1.36 Å beneath it as cut", "Ba, with Ba at 3.73 Å and O at 5.09 Å beneath it as cut"]}, "method": {"name": "r²SCAN+rVV10 on a slab", "program": "dft", "known_error": "In our r²SCAN tests on four faces of Fe and Ni, work functions were 0.25 to 1.0 eV too low, and Fe's mean surface energy matched measurement; other magnets' are untested."}, "notes": ["The slab was started in the crystal's magnetic order, and no other was tried at the face.", "The surface stress is rough: in our test on one face of a metal, it went from 0.8 to 1.9 N/m with the mesh and the thickness.", "The cut breaks 14.2 Ba–Ba (4.79 to 4.91 Å) bonds per nm², for the two new faces together.", "The slab's two sides differ, so its energy and stress are their means, and any pair of numbers is in the order of the terminations.", "The slab is bare and stoichiometric. A learned potential (PET-OMat) chose its cut and starting positions, from which r²SCAN+rVV10 relaxed it, with its middle held. A reconstruction may have been missed, and no other thickness was tried.", "The remaining notes are on the crystal's structure and ground state.", "r²SCAN+rVV10 can give a metal moments that are too large, or that the real one lacks, and can choose the wrong order."], "caution": "Some of these results are doubtful; see the notes after them.", "values": {"mean_surface_energy_J_per_m2": 0.29, "work_function_eV": [2.66, 2.84], "mean_tensile_surface_stress_averaged_over_directions_N_per_m": 0.2, "outer_atoms_move_out_from_slab_middle_A": [{"Ba": 0.0}, {"Ba": -0.01}]}, "structure": {"cell": {"a": 6.363, "b": 20.355, "c": 6.657}, "sites": [["Ba", "4g", 0, 0.25, 0.2515], ["Ba", "8m", 0, 0.067, 0.7995], ["O", "4a", 0.25, 0, 0]], "relaxed_in": "r²SCAN+rVV10", "starting_structure": "a calculated one, made by putting other elements into a structure from the Materials Project or the Crystallography Open Database and relaxing it with the learned potential PET-OMat", "slab": {"atoms": 16, "thickness_A": 20.4, "surface_cell": {"a": 6.36, "b": 6.66, "gamma": 90.0}}}, "ground_state": {"method": "r²SCAN+rVV10", "program": "dft", "energy_above_hull_meV_per_atom": 37, "magnetic_order": "ferromagnetic", "kind_of_order_is_decided_in_this_method": false}, "notes_on_the_results": {"notes": ["The atoms of so soft a crystal can stay where the learned potential left them, with forces under the limit, so the outer atoms' moves are unsure.", "Another cut of this face gives 0.4 J/m².", "The remaining notes are on the crystal's structure and ground state.", "The magnetic order is undecided, since a rougher run with opposed spins, which are slight within the atomic spheres, ended near or below parallel spins and wasn't followed up."]}, "run_times": {"this_property": ["The learned potential PET-OMat, first guess at the structure, which DFT may not use (8 atoms): 7 s on 4 vCPUs (Intel Xeon).", "The learned potential PET-OMat, screening and relaxations of candidate slabs, 3 runs (at most 96 atoms): from 46 s (1 face) to 1.8 min (13 faces) on 16 vCPUs, summing to 3.6 min.", "r²SCAN+rVV10 relaxation in a fixed cell, 5 runs (spin-polarised, cell with vacuum): from 71 s (16 atoms, 36 k-points, 7 steps) to 4.4 min (16 atoms, 18 k-points, 6 steps) on 16 vCPUs (AMD EPYC), summing to 14 min.", "r²SCAN+rVV10 single point, 8 runs (spin-polarised): from 68 s to 5.7 min (both of those: 16 atoms, 81 k-points, cell with vacuum) on 16 vCPUs (AMD EPYC), summing to 22 min.", "Together these used 10 vCPU-hours.", "These runs were for 4 cuts of its faces together."]}}